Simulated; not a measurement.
{"formula": "MgWO4", "space_group": "P2/c", "property": "the optical frequencies, with the atoms that move in each", "method": {"name": "lattice dynamics at Γ, starting from the crystal as relaxed in r²SCAN+rVV10", "program": "our DFT code", "run_in": "r²SCAN+rVV10", "as_run": ["Our DFT code calculated the vibrations at Γ from displacements in r²SCAN+rVV10, for the relaxed crystal."], "in_general": "The harmonic frequencies at the zone centre of the primitive cell are calculated in the ground state's own method and magnetic order, for a metal or an insulator. They leave out the longitudinal shift, anharmonicity and the rest of the zone, so they can't show that a crystal is stable. Against 15 or more crystals' measurements, r²SCAN's and HSE06's highest frequency was typically 2 or 3% off, more if soft. Our DFT code gives the force constants, or VASP the forces on displaced atoms, from which our own scripts take them. The scripts impose the crystal's symmetry and the acoustic sum rule, and find the modes."}, "notes": ["Our DFT code calculated the vibrations at Γ from displacements in r²SCAN+rVV10, for the relaxed crystal."], "values": {"lowest_optical_vibration_at_Γ_in_cm⁻¹": 100, "highest_vibration_at_Γ_without_the_longitudinal_shift_in_cm⁻¹": 926}, "structure": {"cell": {"a": 4.668, "b": 5.666, "c": 4.91, "beta": 90.44}, "sites": [["Mg", "2e", 0, 0.1709, 0.25], ["W", "2f", 0.5, 0.6831, 0.25], ["O", "4g", 0.2427, 0.1216, 0.5988], ["O", "4g", 0.2829, 0.3929, 0.0638]], "relaxed_in": "r²SCAN+rVV10", "starting_structure": "a measured one from the Crystallography Open Database"}, "notes_on_the_results": {"notes": ["Optical vibrations at Γ in cm⁻¹, each with the element that has the largest share of its kinetic energy: 100 (91% W), 154 (80% W), 187 (51% W), 198 (72% O), 221 (57% O), 244 (75% O), 272 (79% Mg), 275 (80% Mg), 275 (88% O), 290 (50% O), 302 (58% O), 310 (74% Mg), 320 (95% O), 338 (92% O), 350 (90% O), 365 (68% Mg), 366 (93% O), 372 (64% Mg), 406 (69% O), 426 (96% O), 451 (97% O), 477 (93% O), 514 (96% O), 519 (97% O), 557 (98% O), 573 (89% O), 685 (97% O), 688 (96% O), 722 (97% O), 789 (89% O), 819 (92% O), 879 (99% O), 926 (96% O). In a polar crystal these are the transverse frequencies.", "Each element's frequency in cm⁻¹, if one of its atoms moved in every primitive cell, all in step, with the other atoms held, as a root mean square over sites and directions: Mg 313, W 258 and O 533. The root mean square of all the frequencies at Γ, with the three acoustic ones as zero, is 465 cm⁻¹."]}, "run_times": {"this_calculation": ["Our DFT code, r²SCAN+rVV10 finite-difference Γ-point phonons with their ground state (12 atoms, 72 k-points): 9.3 min on 16 vCPUs (AMD EPYC)."]}}